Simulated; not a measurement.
{"formula": "Pt5AuSi", "space_group": "P4/mmm", "property": "plasma frequency and Fermi velocity", "method": {"name": "r²SCAN", "program": "The DFT code and BoltzTraP2 26.3.1", "known_error": "In our tests on 28 metals, its plasma frequencies missed the measured ones by 13% in the median and were mostly too high, most of all in the magnets Fe and FeSn, at 1.7 and 2.6 times the measured."}, "notes": ["BoltzTraP2 interpolated the bands from 7735 irreducible k-points. The sums over the Fermi surface are at 300 K, without spin–orbit coupling. The plasma frequency is Drude's, unscreened. All electrons are taken to have one mean free path λ, which isn't calculated. Correlations that make electrons heavier are left out."], "values": {"plasma_frequency_eV": 6.46, "rms_fermi_velocity_1e5_m_per_s": 6.13, "resistivity_times_mean_free_path_1e-16_ohm_m2": 8.19, "lowest_plasma_frequency_eV": 5.44, "highest_plasma_frequency_eV": 6.92, "resistivity_times_mean_free_path_along_best_axis_1e-16_ohm_m2": 7.48, "resistivity_times_mean_free_path_along_worst_axis_1e-16_ohm_m2": 10.1}, "structure": {"cell": {"a": 3.921, "c": 7.146}, "sites": [["Pt", "1a", 0, 0, 0], ["Pt", "4i", 0, 0.5, 0.2976], ["Au", "1c", 0.5, 0.5, 0], ["Si", "1b", 0, 0, 0.5]], "relaxed_in": "r²SCAN", "starting_structure": "a calculated one from the Alexandria database"}, "ground_state": {"method": "r²SCAN", "program": "dft", "energy_above_hull_meV_per_atom": 41, "magnetic_order": "none"}, "notes_on_the_results": {"notes": ["The plasma frequency is 6.92 eV in the ab plane and 5.44 along c, with a root mean square of 6.46. On their own k-mesh, these sums have 0.67 states per eV and atom at the Fermi level.", "The resistivity times λ is 7.48 × 10⁻¹⁶ Ω m² in the ab plane and 10.1 along c, with a harmonic mean of 8.19."]}, "run_times": {"this_property": ["r²SCAN single point with band energies, 2 runs (7 atoms, 392 k-points): 13 s (bands at 75 k-points) and 15 s (bands at 192 k-points) on 4 vCPUs (AMD EPYC).", "r²SCAN single point with band energies, 16 runs (7 atoms, 392 k-points): from 8 s (bands at 320 k-points) to 17 s (bands at 1,289 k-points) on 16 vCPUs (AMD EPYC), summing to 3.3 min.", "BoltzTraP2, band interpolation and Boltzmann transport, 5 runs (7 atoms, 6 bands): from 9 s (450 irreducible k-points) to 79 s (2,856 irreducible k-points) on 4 vCPUs (AMD EPYC), summing to 2.2 min.", "BoltzTraP2, band interpolation and Boltzmann transport (7 atoms, 6 bands, 7,735 irreducible k-points): 4.8 min on 32 vCPUs (AMD EPYC).", "Together these used 3.6 vCPU-hours."]}}